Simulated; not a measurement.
{"material": "amorphous In₀.₆Nb₀.₄O₁.₉ on 4H-SiC", "family": "amorphous insulators on GaN and silicon carbide", "design": {"channel": "4H-SiC", "host": "In", "guest": "Nb", "share": 0.4, "nitrogen": 0}, "what": "one periodic stack of amorphous In₀.₆Nb₀.₄O₁.₉ and 4H-SiC(0001), with two interfaces", "formula": "In20Nb14C120H24O77Si120", "method": "Quenched from the melt with the learned potential PET-MAD, and partly relaxed in r²SCAN with the channel's inner planes held. The barriers use this stack's line-up, HSE06 edges for the channel, and dielectric-dependent PBE0 edges for the vibrating glass. The channel is two mirrored halves, whose backs are capped with hydrogen and face each other across a gap.", "check_against_measurements": {"summary": "Barriers for holes were compared with 18 photoemission values from three groups, mostly of simple oxides on GaN. A change of insulator within one group's values was 0.63 eV off, against 1.03 eV for predicting no change, but among the metal oxides alone it was hardly better than predicting no change. Barriers for electrons failed the same check (1.6 eV off, no better than no change), and oxynitrides, the interface's own dipole and the other properties are unchecked.", "properties": {"barrier for holes": {"bar": "missed, with an error in a change of 0.63 eV, where 0.5 was allowed and predicting no change gives 1.03", "least_change_taken_as_resolved": "0.65 eV"}}, "failed": {"barrier for electrons": "an error in a change of 1.63 eV, against a bar of 0.50 and 1.60 for predicting no change"}}, "known_limit": "Against 12 measured cases on GaN and SiC, ten of this method's conduction edges were within about 0.8 eV, as often high as low. MgO's was about 3 eV too low, and that of an oxide of Al and Ti 1.5 eV too high. So a change in the barrier for electrons between insulators was no better than predicting none.", "caveats": ["By our own rule, a cell is partly crystallised if its cations' strongest Bragg peak is over half a perfect crystal's. Glassy ones have 0.15 to 0.4 of it, and some lie between.", "The hybrid's gaps of these glasses can miss those of real films by about 2 eV either way. Silica's is 9.9 eV against a measured 8.9 (Afanas'ev and Stesmans, 2000), and MgO's barriers on GaN are 2.3 eV for holes and 0.1 for electrons, against a measured 1.2 and 2.8 (Supardan and colleagues, 2019)."], "quench_ps": 13.8, "partly_crystallised": false, "strongest_bragg_peak_of_the_cations": 0.422, "barriers_ev": {"electrons": -1.023, "holes": 2.214}, "r2scan_gap_at_one_k_point_ev": 1.792, "largest_force_left_ev_angstrom": 0.076, "structure_from_learned_potential": {"lattice_angstrom": [[9.228, 5.328, 0.0], [-9.228, 5.328, 0.0], [0.0, 0.0, 44.396]], "sites_fractional": [["Si", 0.9962, 0.5033, 0.6174], ["Si", 0.1668, 0.8357, 0.6172], ["Si", 0.999, 0.004, 0.6178], ["Si", 0.1666, 0.3337, 0.6161], ["Si", 0.3339, 0.6678, 0.6183], ["Si", 0.3322, 0.1679, 0.6168], ["Si", 0.4961, 0.4954, 0.6175], ["Si", 0.6646, 0.8335, 0.6183], ["Si", 0.5022, 0.0032, 0.619], ["Si", 0.6682, 0.3409, 0.6165], ["Si", 0.8353, 0.6722, 0.6167], ["Si", 0.8337, 0.1696, 0.6169], ["C", 0.1671, 0.6679, 0.6037], ["C", 0.3348, 0.0018, 0.6038], ["C", 0.1653, 0.167, 0.6024], ["C", 0.3332, 0.5013, 0.6032], ["C", 0.4996, 0.8348, 0.6037], ["C", 0.4985, 0.3332, 0.6025], ["C", 0.6637, 0.666, 0.6041], ["C", 0.8313, 0.0008, 0.6035], ["C", 0.6677, 0.1709, 0.6038], ["C", 0.834, 0.5052, 0.6019], ["C", 0.0015, 0.8388, 0.603], ["C", 0.9997, 0.3363, 0.6033], ["Si", 0.1669, 0.6669, 0.561], ["Si", 0.3338, 0.0002, 0.5611], ["Si", 0.1662, 0.1663, 0.5604], ["Si", 0.3335, 0.5005, 0.5607], ["Si", 0.4998, 0.8336, 0.5612], ["Si", 0.4997, 0.3334, 0.5604], ["Si", 0.6657, 0.6664, 0.5611], ["Si", 0.8327, 0.9998, 0.5609], ["Si", 0.6667, 0.1672, 0.561], ["Si", 0.8336, 0.501, 0.5602], ["Si", 0.0004, 0.8345, 0.5607], ["Si", 0.9998, 0.3339, 0.5607], ["C", 0.1667, 0.5, 0.5465], ["C", 0.3333, 0.8333, 0.5465], ["C", 0.1667, 1.0, 0.5465], ["C", 0.3333, 0.3333, 0.5465], ["C", 0.5, 0.6667, 0.5465], ["C", 0.5, 0.1667, 0.5465], ["C", 0.6667, 0.5, 0.5465], ["C", 0.8333, 0.8333, 0.5465], ["C", 0.6667, 1.0, 0.5465], ["C", 0.8333, 0.3333, 0.5465], ["C", 0.0, 0.6667, 0.5465], ["C", 0.0, 0.1667, 0.5465], ["Si", 0.1667, 0.5, 0.5038], ["Si", 0.3333, 0.8333, 0.5038], ["Si", 0.1667, 1.0, 0.5038], ["Si", 0.3333, 0.3333, 0.5038], ["Si", 0.5, 0.6667, 0.5038], ["Si", 0.5, 0.1667, 0.5038], ["Si", 0.6667, 0.5, 0.5038], ["Si", 0.8333, 0.8333, 0.5038], ["Si", 0.6667, 1.0, 0.5038], ["Si", 0.8333, 0.3333, 0.5038], ["Si", 0.0, 0.6667, 0.5038], ["Si", 0.0, 0.1667, 0.5038], ["C", 0.1667, 0.6667, 0.4896], ["C", 0.3333, 0.0, 0.4896], ["C", 0.1667, 0.1667, 0.4896], ["C", 0.3333, 0.5, 0.4896], ["C", 0.5, 0.8333, 0.4896], ["C", 0.5, 0.3333, 0.4896], ["C", 0.6667, 0.6667, 0.4896], ["C", 0.8333, 0.0, 0.4896], ["C", 0.6667, 0.1667, 0.4896], ["C", 0.8333, 0.5, 0.4896], ["C", 0.0, 0.8333, 0.4896], ["C", 0.0, 0.3333, 0.4896], ["Si", 0.1667, 0.6667, 0.4471], ["Si", 0.3333, 0.0, 0.4471], ["Si", 0.1667, 0.1667, 0.4471], ["Si", 0.3333, 0.5, 0.4471], ["Si", 0.5, 0.8333, 0.4471], ["Si", 0.5, 0.3333, 0.4471], ["Si", 0.6667, 0.6667, 0.4471], ["Si", 0.8333, 0.0, 0.4471], ["Si", 0.6667, 0.1667, 0.4471], ["Si", 0.8333, 0.5, 0.4471], ["Si", 0.0, 0.8333, 0.4471], ["Si", 0.0, 0.3333, 0.4471], ["C", 1.0, 0.5, 0.4331], ["C", 0.1667, 0.8333, 0.4331], ["C", 0.0, 0.0, 0.4331], ["C", 0.1667, 0.3333, 0.4331], ["C", 0.3333, 0.6667, 0.4331], ["C", 0.3333, 0.1667, 0.4331], ["C", 0.5, 0.5, 0.4331], ["C", 0.6667, 0.8333, 0.4331], ["C", 0.5, 1.0, 0.4331], ["C", 0.6667, 0.3333, 0.4331], ["C", 0.8333, 0.6667, 0.4331], ["C", 0.8333, 0.1667, 0.4331], ["Si", 1.0, 0.5, 0.3904], ["Si", 0.1667, 0.8333, 0.3904], ["Si", 0.0, 0.0, 0.3904], ["Si", 0.1667, 0.3333, 0.3904], ["Si", 0.3333, 0.6667, 0.3904], ["Si", 0.3333, 0.1667, 0.3904], ["Si", 0.5, 0.5, 0.3904], ["Si", 0.6667, 0.8333, 0.3904], ["Si", 0.5, 1.0, 0.3904], ["Si", 0.6667, 0.3333, 0.3904], ["Si", 0.8333, 0.6667, 0.3904], ["Si", 0.8333, 0.1667, 0.3904], ["C", 0.1667, 0.6667, 0.3762], ["C", 0.3333, 0.0, 0.3762], ["C", 0.1667, 0.1667, 0.3762], ["C", 0.3333, 0.5, 0.3762], ["C", 0.5, 0.8333, 0.3762], ["C", 0.5, 0.3333, 0.3762], ["C", 0.6667, 0.6667, 0.3762], ["C", 0.8333, 0.0, 0.3762], ["C", 0.6667, 0.1667, 0.3762], ["C", 0.8333, 0.5, 0.3762], ["C", 0.0, 0.8333, 0.3762], ["C", 0.0, 0.3333, 0.3762], ["H", 0.1667, 0.6667, 0.3521], ["H", 0.3333, 0.0, 0.3521], ["H", 0.1667, 0.1667, 0.3521], ["H", 0.3333, 0.5, 0.3521], ["H", 0.5, 0.8333, 0.3521], ["H", 0.5, 0.3333, 0.3521], ["H", 0.6667, 0.6667, 0.3521], ["H", 0.8333, 0.0, 0.3521], ["H", 0.6667, 0.1667, 0.3521], ["H", 0.8333, 0.5, 0.3521], ["H", 0.0, 0.8333, 0.3521], ["H", 0.0, 0.3333, 0.3521], ["Si", 0.0048, 0.5038, 0.001], ["Si", 0.1669, 0.8339, 1.0], ["Si", 0.999, 0.9986, 0.9994], ["Si", 0.1674, 0.3314, 0.0006], ["Si", 0.3337, 0.6653, 0.0007], ["Si", 0.3328, 0.1713, 0.9978], ["Si", 0.5062, 0.5095, 0.0012], ["Si", 0.6667, 0.8375, 0.0009], ["Si", 0.4987, 0.9982, 0.9989], ["Si", 0.6658, 0.3338, 0.9998], ["Si", 0.8345, 0.6686, 0.0012], ["Si", 0.8351, 0.1704, 0.9986], ["C", 0.1689, 0.6695, 0.015], ["C", 0.3344, 0.0035, 0.0125], ["C", 0.1662, 0.165, 0.0141], ["C", 0.3341, 0.4992, 0.0146], ["C", 0.4997, 0.8344, 0.0146], ["C", 0.5006, 0.3366, 0.0133], ["C", 0.6712, 0.6731, 0.0151], ["C", 0.8345, 0.0039, 0.0137], ["C", 0.6661, 0.1665, 0.013], ["C", 0.8338, 0.5001, 0.0139], ["C", 0.0011, 0.8337, 0.0144], ["C", 0.001, 0.3345, 0.0138], ["Si", 0.1671, 0.6674, 0.057], ["Si", 0.3335, 0.0008, 0.0559], ["Si", 0.1667, 0.1661, 0.0564], ["Si", 0.3333, 0.4996, 0.0569], ["Si", 0.4998, 0.8338, 0.0568], ["Si", 0.4996, 0.3334, 0.0563], ["Si", 0.6675, 0.668, 0.0572], ["Si", 0.8337, 0.0011, 0.0564], ["Si", 0.6664, 0.1662, 0.0562], ["Si", 0.8333, 0.4998, 0.0567], ["Si", 0.0004, 0.8336, 0.0567], ["Si", 1.0, 0.3331, 0.0566], ["C", 0.1667, 0.5, 0.0708], ["C", 0.3333, 0.8333, 0.0708], ["C", 0.1667, 1.0, 0.0708], ["C", 0.3333, 0.3333, 0.0708], ["C", 0.5, 0.6667, 0.0708], ["C", 0.5, 0.1667, 0.0708], ["C", 0.6667, 0.5, 0.0708], ["C", 0.8333, 0.8333, 0.0708], ["C", 0.6667, 1.0, 0.0708], ["C", 0.8333, 0.3333, 0.0708], ["C", 0.0, 0.6667, 0.0708], ["C", 0.0, 0.1667, 0.0708], ["Si", 0.1667, 0.5, 0.1134], ["Si", 0.3333, 0.8333, 0.1134], ["Si", 0.1667, 1.0, 0.1134], ["Si", 0.3333, 0.3333, 0.1134], ["Si", 0.5, 0.6667, 0.1134], ["Si", 0.5, 0.1667, 0.1134], ["Si", 0.6667, 0.5, 0.1134], ["Si", 0.8333, 0.8333, 0.1134], ["Si", 0.6667, 1.0, 0.1134], ["Si", 0.8333, 0.3333, 0.1134], ["Si", 0.0, 0.6667, 0.1134], ["Si", 0.0, 0.1667, 0.1134], ["C", 0.1667, 0.6667, 0.1276], ["C", 0.3333, 0.0, 0.1276], ["C", 0.1667, 0.1667, 0.1276], ["C", 0.3333, 0.5, 0.1276], ["C", 0.5, 0.8333, 0.1276], ["C", 0.5, 0.3333, 0.1276], ["C", 0.6667, 0.6667, 0.1276], ["C", 0.8333, 0.0, 0.1276], ["C", 0.6667, 0.1667, 0.1276], ["C", 0.8333, 0.5, 0.1276], ["C", 0.0, 0.8333, 0.1276], ["C", 0.0, 0.3333, 0.1276], ["Si", 0.1667, 0.6667, 0.1702], ["Si", 0.3333, 0.0, 0.1702], ["Si", 0.1667, 0.1667, 0.1702], ["Si", 0.3333, 0.5, 0.1702], ["Si", 0.5, 0.8333, 0.1702], ["Si", 0.5, 0.3333, 0.1702], ["Si", 0.6667, 0.6667, 0.1702], ["Si", 0.8333, 0.0, 0.1702], ["Si", 0.6667, 0.1667, 0.1702], ["Si", 0.8333, 0.5, 0.1702], ["Si", 0.0, 0.8333, 0.1702], ["Si", 0.0, 0.3333, 0.1702], ["C", 1.0, 0.5, 0.1842], ["C", 0.1667, 0.8333, 0.1842], ["C", 0.0, 0.0, 0.1842], ["C", 0.1667, 0.3333, 0.1842], ["C", 0.3333, 0.6667, 0.1842], ["C", 0.3333, 0.1667, 0.1842], ["C", 0.5, 0.5, 0.1842], ["C", 0.6667, 0.8333, 0.1842], ["C", 0.5, 1.0, 0.1842], ["C", 0.6667, 0.3333, 0.1842], ["C", 0.8333, 0.6667, 0.1842], ["C", 0.8333, 0.1667, 0.1842], ["Si", 1.0, 0.5, 0.2269], ["Si", 0.1667, 0.8333, 0.2269], ["Si", 0.0, 0.0, 0.2269], ["Si", 0.1667, 0.3333, 0.2269], ["Si", 0.3333, 0.6667, 0.2269], ["Si", 0.3333, 0.1667, 0.2269], ["Si", 0.5, 0.5, 0.2269], ["Si", 0.6667, 0.8333, 0.2269], ["Si", 0.5, 1.0, 0.2269], ["Si", 0.6667, 0.3333, 0.2269], ["Si", 0.8333, 0.6667, 0.2269], ["Si", 0.8333, 0.1667, 0.2269], ["C", 0.1667, 0.6667, 0.2411], ["C", 0.3333, 0.0, 0.2411], ["C", 0.1667, 0.1667, 0.2411], ["C", 0.3333, 0.5, 0.2411], ["C", 0.5, 0.8333, 0.2411], ["C", 0.5, 0.3333, 0.2411], ["C", 0.6667, 0.6667, 0.2411], ["C", 0.8333, 0.0, 0.2411], ["C", 0.6667, 0.1667, 0.2411], ["C", 0.8333, 0.5, 0.2411], ["C", 0.0, 0.8333, 0.2411], ["C", 0.0, 0.3333, 0.2411], ["H", 0.1667, 0.6667, 0.2652], ["H", 0.3333, 0.0, 0.2652], ["H", 0.1667, 0.1667, 0.2652], ["H", 0.3333, 0.5, 0.2652], ["H", 0.5, 0.8333, 0.2652], ["H", 0.5, 0.3333, 0.2652], ["H", 0.6667, 0.6667, 0.2652], ["H", 0.8333, 0.0, 0.2652], ["H", 0.6667, 0.1667, 0.2652], ["H", 0.8333, 0.5, 0.2652], ["H", 0.0, 0.8333, 0.2652], ["H", 0.0, 0.3333, 0.2652], ["Nb", 0.18, 0.344, 0.8775], ["In", 0.577, 0.1158, 0.8593], ["O", 0.1464, 0.174, 0.7023], ["O", 0.8413, 0.6873, 0.9026], ["O", 0.664, 0.8441, 0.9637], ["O", 0.69, 0.5834, 0.7047], ["O", 0.5897, 0.4637, 0.915], ["O", 0.3338, 0.6624, 0.6555], ["O", 0.9897, 0.9834, 0.963], ["O", 0.9843, 0.7242, 0.7735], ["O", 0.755, 0.2504, 0.7672], ["In", 0.1414, 0.1007, 0.9318], ["O", 0.2695, 0.6818, 0.7222], ["Nb", 0.1435, 0.8864, 0.7524], ["O", 0.0101, 0.1832, 0.9087], ["O", 0.1346, 0.4433, 0.8116], ["In", 0.6693, 0.3911, 0.8083], ["O", 0.4743, 0.8213, 0.9035], ["O", 0.5562, 0.9121, 0.8446], ["O", 0.0639, 0.3925, 0.701], ["O", 0.5285, 0.5428, 0.965], ["O", 0.4958, 0.6804, 0.8196], ["In", 0.9827, 0.6591, 0.9357], ["O", 0.0333, 0.3928, 0.8761], ["O", 0.5122, 0.0094, 0.6552], ["O", 0.987, 0.6889, 0.8524], ["O", 0.657, 0.4519, 0.7648], ["In", 0.6907, 0.8984, 0.8094], ["O", 0.9411, 0.8739, 0.7279], ["O", 0.2368, 0.4826, 0.9138], ["In", 0.657, 0.0033, 0.6842], ["O", 0.4961, 0.9854, 0.9615], ["O", 0.5095, 0.1841, 0.8203], ["O", 0.3553, 0.0076, 0.8727], ["O", 0.6169, 0.1476, 0.9075], ["O", 0.9961, 0.0135, 0.655], ["O", 0.2021, 0.9247, 0.7134], ["O", 0.2645, 0.712, 0.8544], ["O", 0.015, 0.5121, 0.9642], ["Nb", 0.0059, 0.2127, 0.6837], ["In", 0.2894, 0.1324, 0.8135], ["O", 0.8453, 0.6845, 0.6532], ["O", 0.1569, 0.0509, 0.7721], ["Nb", 0.8029, 0.5115, 0.6831], ["O", 0.162, 0.8324, 0.654], ["In", 0.7845, 0.6665, 0.7482], ["O", 0.7198, 0.5868, 0.8298], ["O", 0.6606, 0.8311, 0.6555], ["O", 0.331, 0.1802, 0.6533], ["O", 0.2866, 0.2672, 0.9019], ["In", 0.0207, 0.8698, 0.6834], ["Nb", 0.8942, 0.045, 0.8735], ["O", 0.8429, 0.1686, 0.6544], ["Nb", 0.6704, 0.339, 0.92], ["In", 0.3249, 0.8016, 0.9367], ["O", 0.0865, 0.172, 0.8532], ["In", 0.9467, 0.0424, 0.7539], ["O", 0.1637, 0.8262, 0.9628], ["O", 0.7737, 0.9214, 0.9071], ["O", 0.9832, 0.5102, 0.6541], ["O", 0.3057, 0.8823, 0.7671], ["Nb", 0.1637, 0.8724, 0.8724], ["O", 0.8676, 0.437, 0.917], ["O", 0.9817, 0.6575, 0.7017], ["In", 0.369, 0.4205, 0.9364], ["O", 0.8755, 0.1099, 0.7932], ["Nb", 0.4424, 0.7313, 0.8645], ["O", 0.581, 0.6506, 0.8783], ["O", 0.1616, 0.3199, 0.6528], ["O", 0.7907, 0.1271, 0.8621], ["O", 0.5386, 0.0478, 0.7234], ["O", 0.3301, 0.1875, 0.9609], ["O", 0.8037, 0.8266, 0.7813], ["O", 0.077, 0.2788, 0.7562], ["In", 0.7127, 0.7261, 0.9341], ["O", 0.1449, 0.9368, 0.8302], ["O", 0.4796, 0.4768, 0.6547], ["O", 0.3332, 0.6563, 0.9645], ["O", 0.8378, 0.893, 0.8438], ["O", 0.0391, 0.4906, 0.7586], ["Nb", 0.1824, 0.4765, 0.738], ["O", 0.6592, 0.3282, 0.9625], ["In", 0.6149, 0.2696, 0.7368], ["Nb", 0.3365, 0.5025, 0.8075], ["O", 0.3456, 0.4669, 0.7067], ["O", 0.5653, 0.8922, 0.7731], ["O", 0.3436, 0.5549, 0.7662], ["O", 0.8363, 0.1801, 0.961], ["O", 0.3723, 0.3494, 0.8071], ["In", 0.021, 0.36, 0.9342], ["O", 0.6796, 0.3732, 0.6523], ["O", 0.4459, 0.2653, 0.7129], ["O", 0.5585, 0.8134, 0.7127], ["O", 0.8309, 0.6661, 0.9639], ["O", 0.7789, 0.3605, 0.7063], ["Nb", 0.7012, 0.5723, 0.8731], ["O", 0.1544, 0.7432, 0.906], ["O", 0.3269, 0.4998, 0.855], ["O", 0.0787, 0.9579, 0.8939], ["O", 0.6672, 0.3749, 0.871], ["In", 0.5242, 0.6475, 0.6845], ["Nb", 0.3396, 0.2999, 0.6869], ["In", 0.6727, 0.0098, 0.9334], ["O", 0.8694, 0.3972, 0.8165], ["In", 0.167, 0.6668, 0.6803], ["O", 0.8543, 0.0848, 0.7105], ["Nb", 0.9295, 0.3106, 0.7842], ["In", 0.0479, 0.5354, 0.8444], ["O", 0.1651, 0.3224, 0.9636], ["Nb", 0.451, 0.8658, 0.7419], ["In", 0.9261, 0.7862, 0.8159]]}, "structure_after_r2scan": {"lattice_angstrom": [[9.228, 5.328, 0.0], [-9.228, 5.328, 0.0], [0.0, 0.0, 44.396]], "sites_fractional": [["Si", 0.9963, 0.5008, 0.6173], ["Si", 0.167, 0.8335, 0.6172], ["Si", 0.9991, 0.0018, 0.6175], ["Si", 0.1668, 0.3318, 0.616], ["Si", 0.3339, 0.6659, 0.6181], ["Si", 0.3327, 0.1657, 0.6163], ["Si", 0.4959, 0.493, 0.6173], ["Si", 0.6645, 0.8316, 0.6181], ["Si", 0.5021, 0.0011, 0.619], ["Si", 0.6685, 0.3383, 0.6162], ["Si", 0.8351, 0.6696, 0.6169], ["Si", 0.8338, 0.1673, 0.6166], ["C", 0.167, 0.666, 0.6038], ["C", 0.3346, 0.9996, 0.6038], ["C", 0.1658, 0.1654, 0.6024], ["C", 0.3332, 0.4996, 0.6033], ["C", 0.4995, 0.8331, 0.6037], ["C", 0.499, 0.3314, 0.6024], ["C", 0.664, 0.6641, 0.6042], ["C", 0.8314, 0.9989, 0.6035], ["C", 0.6678, 0.1689, 0.6038], ["C", 0.8341, 0.5032, 0.602], ["C", 0.0012, 0.8364, 0.6032], ["C", 0.0, 0.3345, 0.6034], ["Si", 0.1669, 0.6665, 0.5609], ["Si", 0.3338, 0.9997, 0.561], ["Si", 0.1662, 0.1659, 0.5603], ["Si", 0.3335, 0.5002, 0.5606], ["Si", 0.4997, 0.8333, 0.5611], ["Si", 0.4998, 0.3331, 0.5603], ["Si", 0.6657, 0.6659, 0.561], ["Si", 0.8327, 0.9995, 0.5608], ["Si", 0.6667, 0.1668, 0.5609], ["Si", 0.8337, 0.5007, 0.5602], ["Si", 0.0004, 0.8342, 0.5607], ["Si", 0.9998, 0.3337, 0.5606], ["C", 0.1667, 0.5, 0.5465], ["C", 0.3333, 0.8333, 0.5465], ["C", 0.1667, 1.0, 0.5465], ["C", 0.3333, 0.3333, 0.5465], ["C", 0.5, 0.6667, 0.5465], ["C", 0.5, 0.1667, 0.5465], ["C", 0.6667, 0.5, 0.5465], ["C", 0.8333, 0.8333, 0.5465], ["C", 0.6667, 1.0, 0.5465], ["C", 0.8333, 0.3333, 0.5465], ["C", 0.0, 0.6667, 0.5465], ["C", 0.0, 0.1667, 0.5465], ["Si", 0.1667, 0.5, 0.5038], ["Si", 0.3333, 0.8333, 0.5038], ["Si", 0.1667, 1.0, 0.5038], ["Si", 0.3333, 0.3333, 0.5038], ["Si", 0.5, 0.6667, 0.5038], ["Si", 0.5, 0.1667, 0.5038], ["Si", 0.6667, 0.5, 0.5038], ["Si", 0.8333, 0.8333, 0.5038], ["Si", 0.6667, 1.0, 0.5038], ["Si", 0.8333, 0.3333, 0.5038], ["Si", 0.0, 0.6667, 0.5038], ["Si", 0.0, 0.1667, 0.5038], ["C", 0.1667, 0.6667, 0.4896], ["C", 0.3333, 0.0, 0.4896], ["C", 0.1667, 0.1667, 0.4896], ["C", 0.3333, 0.5, 0.4896], ["C", 0.5, 0.8333, 0.4896], ["C", 0.5, 0.3333, 0.4896], ["C", 0.6667, 0.6667, 0.4896], ["C", 0.8333, 0.0, 0.4896], ["C", 0.6667, 0.1667, 0.4896], ["C", 0.8333, 0.5, 0.4896], ["C", 0.0, 0.8333, 0.4896], ["C", 0.0, 0.3333, 0.4896], ["Si", 0.1667, 0.6667, 0.4471], ["Si", 0.3333, 0.0, 0.4471], ["Si", 0.1667, 0.1667, 0.4471], ["Si", 0.3333, 0.5, 0.4471], ["Si", 0.5, 0.8333, 0.4471], ["Si", 0.5, 0.3333, 0.4471], ["Si", 0.6667, 0.6667, 0.4471], ["Si", 0.8333, 0.0, 0.4471], ["Si", 0.6667, 0.1667, 0.4471], ["Si", 0.8333, 0.5, 0.4471], ["Si", 0.0, 0.8333, 0.4471], ["Si", 0.0, 0.3333, 0.4471], ["C", 1.0, 0.5, 0.4331], ["C", 0.1667, 0.8333, 0.4331], ["C", 0.0, 0.0, 0.4331], ["C", 0.1667, 0.3333, 0.4331], ["C", 0.3333, 0.6667, 0.4331], ["C", 0.3333, 0.1667, 0.4331], ["C", 0.5, 0.5, 0.4331], ["C", 0.6667, 0.8333, 0.4331], ["C", 0.5, 1.0, 0.4331], ["C", 0.6667, 0.3333, 0.4331], ["C", 0.8333, 0.6667, 0.4331], ["C", 0.8333, 0.1667, 0.4331], ["Si", 1.0, 0.5, 0.3904], ["Si", 0.1667, 0.8333, 0.3904], ["Si", 0.0, 0.0, 0.3904], ["Si", 0.1667, 0.3333, 0.3904], ["Si", 0.3333, 0.6667, 0.3904], ["Si", 0.3333, 0.1667, 0.3904], ["Si", 0.5, 0.5, 0.3904], ["Si", 0.6667, 0.8333, 0.3904], ["Si", 0.5, 1.0, 0.3904], ["Si", 0.6667, 0.3333, 0.3904], ["Si", 0.8333, 0.6667, 0.3904], ["Si", 0.8333, 0.1667, 0.3904], ["C", 0.1667, 0.6667, 0.3762], ["C", 0.3333, 0.0, 0.3762], ["C", 0.1667, 0.1667, 0.3762], ["C", 0.3333, 0.5, 0.3762], ["C", 0.5, 0.8333, 0.3762], ["C", 0.5, 0.3333, 0.3762], ["C", 0.6667, 0.6667, 0.3762], ["C", 0.8333, 0.0, 0.3762], ["C", 0.6667, 0.1667, 0.3762], ["C", 0.8333, 0.5, 0.3762], ["C", 0.0, 0.8333, 0.3762], ["C", 0.0, 0.3333, 0.3762], ["H", 0.1667, 0.6667, 0.3521], ["H", 0.3333, 0.0, 0.3521], ["H", 0.1667, 0.1667, 0.3521], ["H", 0.3333, 0.5, 0.3521], ["H", 0.5, 0.8333, 0.3521], ["H", 0.5, 0.3333, 0.3521], ["H", 0.6667, 0.6667, 0.3521], ["H", 0.8333, 0.0, 0.3521], ["H", 0.6667, 0.1667, 0.3521], ["H", 0.8333, 0.5, 0.3521], ["H", 0.0, 0.8333, 0.3521], ["H", 0.0, 0.3333, 0.3521], ["Si", 0.0037, 0.5015, 0.0008], ["Si", 0.1652, 0.832, 0.9997], ["Si", 0.9973, 0.9964, 0.9997], ["Si", 0.1656, 0.3292, 0.0009], ["Si", 0.3324, 0.6631, 0.0005], ["Si", 0.3309, 0.1686, 0.9981], ["Si", 0.5049, 0.5071, 0.0011], ["Si", 0.6655, 0.8346, 0.0011], ["Si", 0.4976, 0.9955, 0.999], ["Si", 0.6643, 0.3307, 0.0], ["Si", 0.8333, 0.6665, 0.0009], ["Si", 0.834, 0.1681, 0.999], ["C", 0.1676, 0.6678, 0.0147], ["C", 0.3332, 0.0013, 0.0124], ["C", 0.1648, 0.163, 0.0143], ["C", 0.3332, 0.4973, 0.0145], ["C", 0.4985, 0.832, 0.0146], ["C", 0.4995, 0.3346, 0.0132], ["C", 0.6699, 0.6704, 0.015], ["C", 0.833, 0.0017, 0.0138], ["C", 0.665, 0.1641, 0.0131], ["C", 0.8328, 0.4982, 0.0135], ["C", 0.9997, 0.8316, 0.0143], ["C", 0.9998, 0.3329, 0.0139], ["Si", 0.1669, 0.6671, 0.0568], ["Si", 0.3332, 0.0003, 0.0559], ["Si", 0.1664, 0.1656, 0.0565], ["Si", 0.3332, 0.4993, 0.0568], ["Si", 0.4996, 0.8333, 0.0568], ["Si", 0.4993, 0.3331, 0.0563], ["Si", 0.6674, 0.6676, 0.0572], ["Si", 0.8334, 0.0007, 0.0565], ["Si", 0.6662, 0.1657, 0.0562], ["Si", 0.8332, 0.4996, 0.0565], ["Si", 0.0001, 0.833, 0.0567], ["Si", 0.9997, 0.3329, 0.0566], ["C", 0.1667, 0.5, 0.0708], ["C", 0.3333, 0.8333, 0.0708], ["C", 0.1667, 1.0, 0.0708], ["C", 0.3333, 0.3333, 0.0708], ["C", 0.5, 0.6667, 0.0708], ["C", 0.5, 0.1667, 0.0708], ["C", 0.6667, 0.5, 0.0708], ["C", 0.8333, 0.8333, 0.0708], ["C", 0.6667, 1.0, 0.0708], ["C", 0.8333, 0.3333, 0.0708], ["C", 0.0, 0.6667, 0.0708], ["C", 0.0, 0.1667, 0.0708], ["Si", 0.1667, 0.5, 0.1134], ["Si", 0.3333, 0.8333, 0.1134], ["Si", 0.1667, 1.0, 0.1134], ["Si", 0.3333, 0.3333, 0.1134], ["Si", 0.5, 0.6667, 0.1134], ["Si", 0.5, 0.1667, 0.1134], ["Si", 0.6667, 0.5, 0.1134], ["Si", 0.8333, 0.8333, 0.1134], ["Si", 0.6667, 1.0, 0.1134], ["Si", 0.8333, 0.3333, 0.1134], ["Si", 0.0, 0.6667, 0.1134], ["Si", 0.0, 0.1667, 0.1134], ["C", 0.1667, 0.6667, 0.1276], ["C", 0.3333, 0.0, 0.1276], ["C", 0.1667, 0.1667, 0.1276], ["C", 0.3333, 0.5, 0.1276], ["C", 0.5, 0.8333, 0.1276], ["C", 0.5, 0.3333, 0.1276], ["C", 0.6667, 0.6667, 0.1276], ["C", 0.8333, 0.0, 0.1276], ["C", 0.6667, 0.1667, 0.1276], ["C", 0.8333, 0.5, 0.1276], ["C", 0.0, 0.8333, 0.1276], ["C", 0.0, 0.3333, 0.1276], ["Si", 0.1667, 0.6667, 0.1702], ["Si", 0.3333, 0.0, 0.1702], ["Si", 0.1667, 0.1667, 0.1702], ["Si", 0.3333, 0.5, 0.1702], ["Si", 0.5, 0.8333, 0.1702], ["Si", 0.5, 0.3333, 0.1702], ["Si", 0.6667, 0.6667, 0.1702], ["Si", 0.8333, 0.0, 0.1702], ["Si", 0.6667, 0.1667, 0.1702], ["Si", 0.8333, 0.5, 0.1702], ["Si", 0.0, 0.8333, 0.1702], ["Si", 0.0, 0.3333, 0.1702], ["C", 1.0, 0.5, 0.1842], ["C", 0.1667, 0.8333, 0.1842], ["C", 0.0, 0.0, 0.1842], ["C", 0.1667, 0.3333, 0.1842], ["C", 0.3333, 0.6667, 0.1842], ["C", 0.3333, 0.1667, 0.1842], ["C", 0.5, 0.5, 0.1842], ["C", 0.6667, 0.8333, 0.1842], ["C", 0.5, 1.0, 0.1842], ["C", 0.6667, 0.3333, 0.1842], ["C", 0.8333, 0.6667, 0.1842], ["C", 0.8333, 0.1667, 0.1842], ["Si", 1.0, 0.5, 0.2269], ["Si", 0.1667, 0.8333, 0.2269], ["Si", 0.0, 0.0, 0.2269], ["Si", 0.1667, 0.3333, 0.2269], ["Si", 0.3333, 0.6667, 0.2269], ["Si", 0.3333, 0.1667, 0.2269], ["Si", 0.5, 0.5, 0.2269], ["Si", 0.6667, 0.8333, 0.2269], ["Si", 0.5, 1.0, 0.2269], ["Si", 0.6667, 0.3333, 0.2269], ["Si", 0.8333, 0.6667, 0.2269], ["Si", 0.8333, 0.1667, 0.2269], ["C", 0.1667, 0.6667, 0.2411], ["C", 0.3333, 0.0, 0.2411], ["C", 0.1667, 0.1667, 0.2411], ["C", 0.3333, 0.5, 0.2411], ["C", 0.5, 0.8333, 0.2411], ["C", 0.5, 0.3333, 0.2411], ["C", 0.6667, 0.6667, 0.2411], ["C", 0.8333, 0.0, 0.2411], ["C", 0.6667, 0.1667, 0.2411], ["C", 0.8333, 0.5, 0.2411], ["C", 0.0, 0.8333, 0.2411], ["C", 0.0, 0.3333, 0.2411], ["H", 0.1667, 0.6667, 0.2652], ["H", 0.3333, 0.0, 0.2652], ["H", 0.1667, 0.1667, 0.2652], ["H", 0.3333, 0.5, 0.2652], ["H", 0.5, 0.8333, 0.2652], ["H", 0.5, 0.3333, 0.2652], ["H", 0.6667, 0.6667, 0.2652], ["H", 0.8333, 0.0, 0.2652], ["H", 0.6667, 0.1667, 0.2652], ["H", 0.8333, 0.5, 0.2652], ["H", 0.0, 0.8333, 0.2652], ["H", 0.0, 0.3333, 0.2652], ["Nb", 0.1773, 0.3297, 0.878], ["In", 0.5767, 0.1033, 0.8594], ["O", 0.1484, 0.1664, 0.7018], ["O", 0.8303, 0.6672, 0.9013], ["O", 0.6626, 0.8365, 0.9639], ["O", 0.6902, 0.5737, 0.705], ["O", 0.5794, 0.4403, 0.9153], ["O", 0.3345, 0.6592, 0.6556], ["O", 0.9847, 0.9799, 0.9634], ["O", 0.9803, 0.7098, 0.7732], ["O", 0.7563, 0.2455, 0.7675], ["In", 0.134, 0.0817, 0.9314], ["O", 0.267, 0.6704, 0.723], ["Nb", 0.1402, 0.8696, 0.7516], ["O", 0.0049, 0.1685, 0.9092], ["O", 0.1345, 0.4278, 0.812], ["In", 0.6725, 0.3779, 0.8081], ["O", 0.4687, 0.8095, 0.9033], ["O", 0.5544, 0.8982, 0.8445], ["O", 0.0619, 0.3804, 0.7012], ["O", 0.5248, 0.5362, 0.9644], ["O", 0.4949, 0.6646, 0.8203], ["In", 0.9788, 0.6512, 0.9354], ["O", 0.0319, 0.3824, 0.8777], ["O", 0.5107, 0.0056, 0.6553], ["O", 0.9972, 0.6818, 0.8507], ["O", 0.655, 0.441, 0.7652], ["In", 0.6874, 0.8842, 0.8091], ["O", 0.9421, 0.8644, 0.7277], ["O", 0.2368, 0.4664, 0.914], ["In", 0.6559, 0.9989, 0.6839], ["O", 0.4953, 0.981, 0.9616], ["O", 0.5134, 0.1675, 0.8186], ["O", 0.3551, 0.9959, 0.8722], ["O", 0.6164, 0.131, 0.908], ["O", 0.9962, 0.0101, 0.655], ["O", 0.2019, 0.9102, 0.7128], ["O", 0.2629, 0.6999, 0.8544], ["O", 0.0142, 0.5077, 0.9638], ["Nb", 0.0051, 0.2023, 0.6828], ["In", 0.2968, 0.1136, 0.8104], ["O", 0.8454, 0.6794, 0.6536], ["O", 0.1576, 0.0372, 0.7708], ["Nb", 0.8018, 0.503, 0.683], ["O", 0.1623, 0.8283, 0.6541], ["In", 0.7823, 0.655, 0.748], ["O", 0.7181, 0.5687, 0.8316], ["O", 0.66, 0.8281, 0.6553], ["O", 0.333, 0.1754, 0.6531], ["O", 0.2802, 0.2494, 0.9016], ["In", 0.0181, 0.8608, 0.6827], ["Nb", 0.8898, 0.0295, 0.8738], ["O", 0.844, 0.1656, 0.6543], ["Nb", 0.666, 0.3205, 0.9205], ["In", 0.3235, 0.7987, 0.9369], ["O", 0.0777, 0.1591, 0.8538], ["In", 0.9468, 0.0314, 0.7533], ["O", 0.1608, 0.8251, 0.9623], ["O", 0.7687, 0.9057, 0.9074], ["O", 0.9836, 0.5056, 0.6542], ["O", 0.304, 0.8737, 0.7678], ["Nb", 0.163, 0.8604, 0.8715], ["O", 0.8622, 0.4261, 0.917], ["O", 0.9812, 0.6491, 0.702], ["In", 0.3624, 0.3974, 0.9376], ["O", 0.8725, 0.0965, 0.7917], ["Nb", 0.4395, 0.7185, 0.8649], ["O", 0.5691, 0.6328, 0.881], ["O", 0.1615, 0.3164, 0.6528], ["O", 0.7891, 0.1145, 0.8624], ["O", 0.5382, 0.0407, 0.7239], ["O", 0.326, 0.1831, 0.9609], ["O", 0.7989, 0.8095, 0.7814], ["O", 0.0789, 0.2669, 0.7562], ["In", 0.6986, 0.7083, 0.934], ["O", 0.143, 0.9305, 0.8299], ["O", 0.4778, 0.4716, 0.6547], ["O", 0.3306, 0.6524, 0.9644], ["O", 0.8334, 0.8791, 0.8436], ["O", 0.0421, 0.477, 0.7589], ["Nb", 0.1862, 0.4615, 0.7372], ["O", 0.6557, 0.3189, 0.9628], ["In", 0.6148, 0.2618, 0.7367], ["Nb", 0.3368, 0.4859, 0.8079], ["O", 0.344, 0.4602, 0.7066], ["O", 0.5599, 0.8764, 0.773], ["O", 0.3422, 0.5375, 0.7668], ["O", 0.836, 0.1764, 0.9613], ["O", 0.3711, 0.3324, 0.8079], ["In", 0.0201, 0.3526, 0.9342], ["O", 0.6787, 0.3682, 0.6523], ["O", 0.4465, 0.2593, 0.7127], ["O", 0.5541, 0.8069, 0.7122], ["O", 0.8285, 0.6626, 0.9634], ["O", 0.7788, 0.3522, 0.7064], ["Nb", 0.6836, 0.5484, 0.8743], ["O", 0.1516, 0.7337, 0.9058], ["O", 0.3226, 0.4864, 0.8551], ["O", 0.0724, 0.941, 0.8935], ["O", 0.6523, 0.3496, 0.8715], ["In", 0.5147, 0.6435, 0.6829], ["Nb", 0.3406, 0.2925, 0.6862], ["In", 0.6759, 0.0011, 0.9346], ["O", 0.8697, 0.3825, 0.8172], ["In", 0.1667, 0.6616, 0.6804], ["O", 0.8542, 0.0737, 0.7099], ["Nb", 0.932, 0.3015, 0.7839], ["In", 0.0491, 0.5209, 0.8445], ["O", 0.161, 0.3175, 0.9641], ["Nb", 0.4482, 0.8566, 0.7417], ["In", 0.9232, 0.7727, 0.8161]]}, "definitions": "The barrier for holes is the channel's valence edge less the insulator's, and that for electrons is the insulator's conduction edge less the channel's. By our own rule, the glass's valence edge passes over one filled level for every 20 anions, which in oxides usually puts it 0.2 to 0.7 eV under the highest, and with nitrogen can put it further. Its conduction edge passes over up to as many empty levels that are spread over fewer than ten atoms.", "run_times": ["r²SCAN and HSE06 on the channel's crystal (8 atoms): 8 s on 16 vCPUs (Intel Xeon).", "melt, quench and vibrations of the glass with PET-MAD, 6 runs (110 atoms): 2,254 to 3,776 s each on 4 vCPUs (AMD EPYC).", "r²SCAN relaxation of the glass in the DFT code, 6 runs (110 atoms): 242 to 1,041 s each on 16 vCPUs (Intel Xeon).", "levels of the glass in the DFT code, once with HSE06 and twice with dielectric-dependent PBE0, 6 runs (110 atoms): 307 to 687 s each on 16 vCPUs (AMD EPYC, Intel Xeon).", "melt and quench of the insulator on the channel with PET-MAD, 10 runs (279 atoms): 1,033 to 1,771 s each on 16 vCPUs (AMD EPYC, Intel Xeon).", "r²SCAN relaxation of the stack in the DFT code, 10 runs (375 atoms): 242 to 481 s each on 16 vCPUs (Intel Xeon)."]}